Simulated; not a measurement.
{"formula": "Ba2Ca2Ni3C5", "space_group": "C2/m", "property": "surface energy and work function", "of": {"face": "(0 0 1)", "termination": "Ba, with C at 0.21 Å beneath it as cut"}, "method": {"name": "r²SCAN on a slab", "program": "dft", "known_error": "In our r²SCAN tests, work functions were 0.2 eV too low on average and up to 0.7 (37 faces of 16 crystals), and five elements' mean surface energies within 21% of measurement; compounds' are untested."}, "notes": ["The surface stress is rough: in our test on one face of a metal, it went from 0.8 to 1.9 N/m with the mesh and the thickness.", "The cut breaks 18.1 Ba–C (3.08 Å) bonds per nm², for the two new faces together.", "The slab is bare and stoichiometric. A learned potential (PET-OMat) chose its cut and starting positions, from which r²SCAN relaxed it. A reconstruction may have been missed, and no other thickness was tried."], "caution": "Some of these results are doubtful; see the notes after them.", "structure": {"cell": {"a": 11.418, "b": 3.873, "c": 10.491, "beta": 111.72}, "sites": [["Ba", "4i", 0.0872, 0, 0.3879], ["Ca", "4i", 0.2624, 0, 0.853], ["Ni", "2a", 0, 0, 0], ["Ni", "4i", 0.4439, 0, 0.1399], ["C", "2b", 0, 0.5, 0], ["C", "4i", 0.3314, 0, 0.366], ["C", "4i", 0.3823, 0, 0.2748]], "relaxed_in": "r²SCAN", "starting_structure": "a calculated one, made by putting other elements into a structure from the Materials Project or the Crystallography Open Database and relaxing it with the learned potential PET-OMat", "slab": {"atoms": 24, "thickness_A": 19.5, "surface_cell": {"a": 3.87, "b": 6.03, "gamma": 108.7}}}, "values": {"surface_energy_J_per_m2": 0.57, "work_function_eV": 1.28, "tensile_surface_stress_averaged_over_directions_N_per_m": 0.3, "outer_atoms_move_out_from_slab_middle_A": {"Ba": -0.06}}, "ground_state": {"method": "r²SCAN", "program": "dft", "energy_above_hull_meV_per_atom": 9, "magnetic_order": "none"}, "notes_on_the_results": {"notes": ["Those differ slightly, which adds to the error of any difference between the runs, and can by itself fail a check.", "A work function as low as this is doubtful, and the real one is probably higher."]}, "run_times": {"this_property": ["The learned potential PET-OMat, first guess at the structure, which DFT may not use (12 atoms): 6 s on 4 vCPUs (Intel Xeon).", "The learned potential PET-OMat, screening and relaxations of candidate slabs, 3 runs (at most 112 atoms): from 63 s (1 face) to 12 min (14 faces) on 16 vCPUs, summing to 15 min.", "r²SCAN relaxation in a fixed cell, 4 runs (cell with vacuum, 6 steps): from 35 s (24 atoms, 60 k-points) to 90 s (48 atoms, 20 k-points) on 16 vCPUs, summing to 4.5 min.", "r²SCAN single point (24 atoms, 196 k-points, cell with vacuum): 85 s on 16 vCPUs (Intel Xeon).", "r²SCAN single point, 7 runs: from 49 s (12 atoms, 1,092 k-points) to 4.1 min (48 atoms, 42 k-points, cell with vacuum) on 16 vCPUs (Intel Xeon), summing to 12 min.", "Together these used 9.0 vCPU-hours.", "These runs were for 4 cuts of its faces together."]}}